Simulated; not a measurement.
{"formula": "CaAg2O4", "space_group": "I4_1/a", "property": "spin–orbit splittings at the band edges", "method": {"name": "r²SCAN with spin–orbit coupling", "program": "dft", "known_error": "In our tests on 11 semiconductors with no atom heavier than tellurium, r²SCAN's split-off energies were typically 5% under the measured ones (in Carrier and Wei, arXiv:cond-mat/0403409), while its gaps are usually too narrow, and its spin splittings have had only one test against measurement (Sakano et al., arXiv:1205.3005)."}, "notes": ["The bands, and so the gap, were made self-consistent with spin–orbit coupling, with no atom moved.", "The crystal has an inversion, which with time reversal keeps every level twofold, so no band's spins are split.", "Coordinates of k are in the reciprocal axes of the conventional cell.", "The remaining notes are on the crystal's structure and ground state.", "In our tests on oxides and fluorides of Cu or Ag that is beyond divalent, the gap in r²SCAN was typically 45 to 65% narrower than HSE06's, which may itself be too wide."], "caution": "The crystal's structure or ground state is in some doubt; see the notes after the results.", "values": {"r²SCAN_gap_without_the_coupling_eV": 1.33, "r²SCAN_gap_with_the_coupling_eV": 1.33, "valence_top_at": "zone-boundary point k = (0.5, 0, 0.5)", "conduction_bottom_at": "Γ", "valence_spin_splitting_meV": 0, "valence_spin_splitting_coefficient_α_eV_Å": 0, "conduction_spin_splitting_meV": 0, "conduction_spin_splitting_coefficient_α_eV_Å": 0}, "structure": {"origin_choice": 2, "cell": {"a": 5.939, "c": 10.056}, "sites": [["Ag", "8c", 0, 0, 0], ["Ca", "4b", 0, 0.25, 0.625], ["O", "16f", 0.1488, 0.0456, 0.8233]], "relaxed_in": "r²SCAN", "starting_structure": "a calculated one from the Materials Project"}, "ground_state": {"method": "r²SCAN", "program": "dft", "energy_above_hull_meV_per_atom": 0, "magnetic_order": "none"}, "notes_on_the_results": {"notes": ["Without the coupling, neither edge is a threefold level that lies clear of the other bands, so no split-off energy is given.", "The remaining notes are on the crystal's structure and ground state.", "Learned potentials relaxed some other structures of this formula and put them higher, and DFT didn't calculate them, so one may still be lower."]}, "run_times": {"this_property": ["r²SCAN+SOC single point with band energies (14 atoms, 4×4×4 k-mesh, with a search for the band edges over many further k-points): 10 s on 16 vCPUs (AMD EPYC)."]}}